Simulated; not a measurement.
{"title": "Cl* + H* → HCl(g), at the two atoms of one dimer (Si–Cl and Si–H) on Si(001)-2×1, with one C atom just under the site", "sort": "recombinative desorption", "process": "epitaxy on Si from the vapour, or its doping, pretreatment or contamination", "equation": "Cl* + H* → HCl(g)", "surface": "Si(001)-2×1, with one C atom just under the site: rows of dimers, eight to a cell. It is clean but for the reacting site. The site is the two atoms of one dimer (Si and Si), of which the first bears Cl and the second H. In the equation, * marks a group on the surface.", "series": [{"series": "recombinative desorption, as a guest atom changes (reaction: Cl* + H* → HCl(g); crystal: Si; face: (001)-2×1; cover of the other sites: none; at the two atoms of one dimer (Si–Cl and Si–H))", "what_changes": "a guest atom", "here": "with one C atom just under the site"}, {"series": "recombinative desorption, as the reaction changes (crystal: Si; face: (001)-2×1; cover of the other sites: none; site: the two atoms of one dimer; a guest atom: with one C atom just under the site)", "what_changes": "the reaction", "here": "Cl* + H* → HCl(g), at the two atoms of one dimer (Si–Cl and Si–H)"}, {"series": "recombinative desorption, as the cover of the other sites changes (reaction: Cl* + H* → HCl(g); crystal: Si; face: (001)-2×1; a guest atom: with one C atom just under the site; at the two atoms of one dimer (Si–Cl and Si–H))", "what_changes": "the cover of the other sites", "here": "none"}, {"series": "recombinative desorption, as the site changes (reaction: Cl* + H* → HCl(g); crystal: Si; face: (001)-2×1; cover of the other sites: none; a guest atom: with one C atom just under the site)", "what_changes": "the site", "here": "at the two atoms of one dimer (Si–Cl and Si–H)"}], "method": {"slab": "The slab has 7 atomic layers, and was built at the bulk's r²SCAN+rVV10 lattice constants. Its lowest two layers are held, as is the underside's ending of H. The top's reconstruction and cover were chosen, and weren't tested against others. For this record DFT relaxed all but the 64 held atoms of the slab's 146 (Si₁₁₁CH₃₃Cl), in a periodic cell of 15.37 by 15.37 Å at 90° (2.36 nm²) that is 25 Å high.", "dft": "Plane-wave PAW DFT in our DFT code, with a cutoff of 510 eV (around which the plane waves fade out), the single k-point (0.25, 0.25), Gaussian smearing of 0.02 eV and a dipole correction. Each gas is one molecule in a box, at the same cutoff. Structures were converged on r²SCAN+rVV10's own forces, to 0.03 eV/Å unless a doubt says otherwise, by our optimiser, in which a learned potential only chooses the next point. Each energy is then a single point with a search for lower electronic states, magnetic ones included. The values in HSE06-D3(BJ), rev-vdW-DF2 and RPBE are such single points on r²SCAN+rVV10's structures, and not those methods' own minima or saddles. RPBE has no dispersion term, so can put a state that dispersion binds, as it does a large adsorbed molecule, far too high.", "search": "Paths were searched with the potential PET-MAD (PET-MAD-S 1.6, learned from r²SCAN without spin), with D3(BJ) added. From 3 choices of reacting atoms it relaxed 99 poses with the bonds half made, tried to climb from 15 of them to saddles, and drove the bonds from 10 other starts, and found 9 paths, repeats included. 2 of the lowest paths were then tried in DFT. The record gives one that runs downhill from the gas if there is one, and otherwise the lowest, preferring those without side reactions. A lower path, or another reaction altogether, may exist.", "zero_point_terms": "They are harmonic, from the vibrations of 8 atoms at and around the reacting bonds, with all the others held. Each is for r²SCAN+rVV10's own states, and needn't suit a method whose value is between others."}, "known_errors": ["This sort of step missed our check against measurements. Against 6 measured barriers to the desorption of H₂ from Si, Ge and diamond, and of HCl and HBr from Ge, with zero-point terms added and the lowest of our mechanisms for each, r²SCAN+rVV10 was off by 0.33 eV on average (15% of their mean size), and too high in 4. On the same structures the error was 0.34 eV (15%) in HSE06-D3(BJ), 0.43 eV (19%) in rev-vdW-DF2, 0.49 eV (21%) in RPBE. Of 8 differences over 0.3 eV between those cases, r²SCAN+rVV10 had the right sign in 8, and was off by 0.63 eV (39%) on average. Most of the references rest on desorption peaks with an assumed prefactor, and are uncertain by about 15%. The largest misses, on diamond, are each for one mechanism. ", "In 94 random steps of this kind, a second search with two to four times the tries found a path more than 0.1 eV lower, or one with no barrier, in 6, where barriers averaged 1.0 eV. Six slower ones hadn't ended, and neither search can find a mechanism that wasn't among its routes.", "On our structures, mostly of non-metals, VASP's single points repeated 133 of r²SCAN+rVV10's barriers to 0.008 eV on average (1% of their mean size), and 159 reaction energies to 0.012 eV (1%). A finer k-mesh moved such values by under 0.01 eV on average (under 1%), and by 0.17 eV at most.", "Energies are electronic ones, extrapolated to no smearing, with no zero-point, thermal or entropy terms and no spin–orbit coupling. They hold for this slab and coverage, and the slab's size wasn't varied for this case."], "reacting_bonds": {"site_and_mechanism": "the two groups join and leave", "bonds_to_form": ["Cl146–H145"], "bonds_to_break": ["Si12–H145"], "bonds_free_to_break_or_stay": ["Si11–Cl146"]}, "outcome": "No saddle was found. The atoms were dragged into the product's bonding, and fell out of it when they were let go. So as far as it was followed, the step needs only the rise to the products apart. The rest of the way to the gas wasn't calculated.", "values": [{"quantity": "rise with no saddle", "definition": "The energy of the products apart less that of the surface before the step. r²SCAN+rVV10 found no saddle on the way. The other methods didn't test for one.", "eV": {"r²SCAN+rVV10": 3.12, "HSE06-D3(BJ)": 3.11, "rev-vdW-DF2": 2.86, "RPBE": 2.47}, "agreement": "The slab's 3 methods with dispersion span 0.26 eV, or 8% of r²SCAN+rVV10's value.", "zero_point_term_to_add_eV": {"r²SCAN+rVV10": -0.08}}, {"quantity": "reaction energy", "definition": "The energy of the products apart less that of the surface before the step. It's negative where the step releases energy. The surface after is the lowest of 3 relaxed forms.", "eV": {"r²SCAN+rVV10": 3.12, "HSE06-D3(BJ)": 3.11, "rev-vdW-DF2": 2.86, "RPBE": 2.47}, "agreement": "The slab's 3 methods with dispersion agree on the sign, and span 0.26 eV, or 8% of r²SCAN+rVV10's value. RPBE, without dispersion, has the same sign as r²SCAN+rVV10.", "zero_point_term_to_add_eV": {"r²SCAN+rVV10": -0.08}}], "notes": ["HSE06-D3(BJ)'s values are less sure, since the program warned of the surface before the step and the surface after the step (dispersion reference change)."], "states": {"about": "All of these are r²SCAN+rVV10's, unless a key names another method. An atom's number is its place in the cell, and a bonded neighbour is any atom within about 1.3 times the sum of the covalent radii, which at a saddle can be a mere contact. Energies count from the surface before the step, with any arriving gas far away. Stiff vibrations are the harmonic ones above 1300 cm⁻¹, of the atoms around the reacting bonds alone. Bader's charges are left out where their basins were doubtful, and on a slab with covalent bonds between like atoms, where their signs can mislead. Löwdin's are on another scale, and are too positive by the electrons that their orbitals miss, as their mean shows. A slab's gap and edges are those of the whole thin slab at its k-points, surface states and underside included, so they aren't the material's own. Those points omit Γ, so they can overstate even the slab's gap, and serve only to compare states. Where a molecule has no bound empty level, its LUMO is a state of its box. The dipole is the whole cell's, and is positive where its positive end is on top.", "in_order": [{"state": "the surface before the step", "is": "a minimum", "energy_eV": 0.0, "lengths_Å": {"Cl146–H145": 3.75, "Si12–H145": 1.49, "Si11–Cl146": 2.08}, "stiff_vibrations_per_cm": [2173], "bonded_neighbours_Å": {"Si11": "C23 1.95, Cl146 2.08, Si27 2.40, Si12 2.43", "Si12": "H145 1.49, Si24 2.33, Si28 2.37, Si11 2.43", "H145": "Si12 1.49", "Cl146": "Si11 2.08"}, "loewdin_charges_e": {"Si11": 0.61, "Si12": 0.14, "H145": -0.03, "Cl146": -0.24, "mean of all atoms": 0.04}, "gap_eV": {"r²SCAN+rVV10": 0.58, "HSE06-D3(BJ)": 0.93}, "band_edges_from_the_vacuum_eV": {"r²SCAN+rVV10": {"highest_filled": -5.3, "lowest_empty": -4.73}, "HSE06-D3(BJ)": {"highest_filled": -5.46, "lowest_empty": -4.53}}, "dipole_e_Å": -0.37}, {"state": "the path's start", "is": "a minimum", "energy_eV": 0.0, "lengths_Å": {"Cl146–H145": 3.75, "Si12–H145": 1.49, "Si11–Cl146": 2.08}}, {"state": "the path's end", "is": "no minimum, but the point to which the atoms were dragged", "energy_eV": 2.95, "lengths_Å": {"Cl146–H145": 1.28, "Si12–H145": 3.31, "Si11–Cl146": 4.2}}, {"state": "the surface after the step", "is": "a minimum", "bonded_neighbours_Å": {"Si11": "C23 1.93, Si12 2.33, Si27 2.36", "Si12": "Si11 2.33, Si24 2.36, Si28 2.38"}, "loewdin_charges_e": {"Si11": 0.47, "Si12": -0.13, "mean of all atoms": 0.04}, "gap_eV": {"r²SCAN+rVV10": 0.5, "HSE06-D3(BJ)": 0.83}, "band_edges_from_the_vacuum_eV": {"r²SCAN+rVV10": {"highest_filled": -5.21, "lowest_empty": -4.71}, "HSE06-D3(BJ)": {"highest_filled": -5.34, "lowest_empty": -4.51}}, "dipole_e_Å": -0.33}, {"state": "the leaving gas", "is": "a molecule of HCl", "lengths_Å": {"Cl146–H145": 1.28}, "stiff_vibrations_per_cm": [2972], "bonded_neighbours_Å": {"H145": "Cl146 1.28", "Cl146": "H145 1.28"}, "loewdin_charges_e": {"H145": 0.28, "Cl146": -0.19, "mean of all atoms": 0.05}, "homo_lumo_gap_eV": {"r²SCAN+rVV10": 7.77, "HSE06-D3(BJ)": 8.29}}]}, "structures": {"about": "Positions in Å of the reacting groups and the atoms that hold them, with the vacuum along +z. The slab is periodic in its plane, so two bonded atoms may be printed a cell apart. The minima and saddles are r²SCAN+rVV10's.", "the path's start": "Si11 8.28 7.34 14.59; Si12 10.67 7.59 14.91; C23 7.93 5.79 13.46; Si24 11.41 5.74 13.70; Si27 7.76 9.53 13.74; Si28 11.39 9.54 13.76; H145 11.01 7.60 16.36; Cl146 7.32 6.97 16.40", "the surface after the step": "Si11 8.60 7.46 14.18; Si12 10.73 7.60 15.09; C23 7.93 5.79 13.46; Si24 11.43 5.80 13.73; Si27 7.73 9.61 13.77; Si28 11.37 9.49 13.79"}, "run_times": ["relaxations with the learned potential PET-MAD and D3(BJ) (146 atoms): 80 s on 8 vCPUs (AMD EPYC).", "r²SCAN+rVV10 relaxation in our DFT code, with the learned potential PET-MAD choosing the steps, 6 runs (144 to 146 atoms): 60 to 124 s each on 16 vCPUs (AMD EPYC).", "r²SCAN+rVV10 single point in our DFT code, with a search for lower electronic states, 9 runs (144 to 146 atoms): 120 to 396 s each on 16 vCPUs (AMD EPYC, Intel Xeon).", "search for the step's paths with the learned potential PET-MAD and D3(BJ) (146 atoms): 2,347 s on 16 vCPUs (Intel Xeon).", "r²SCAN+rVV10 search for saddles and their ends in our DFT code, with the learned potential PET-MAD choosing the steps (146 atoms): 21,779 s on 16 vCPUs (AMD EPYC).", "r²SCAN+rVV10 relaxation of a molecule in our DFT code, with the learned potential PET-MAD choosing the steps (2 atoms): 17 s on 8 vCPUs (AMD EPYC).", "r²SCAN+rVV10 single point of a molecule in our DFT code, with a search for lower electronic states (2 atoms): 14 s on 8 vCPUs (AMD EPYC).", "rev-vdW-DF2 single point of a molecule in our DFT code, with a search for lower electronic states (2 atoms): 17 s on 8 vCPUs (AMD EPYC).", "RPBE single point of a molecule in our DFT code, with a search for lower electronic states (2 atoms): 9 s on 8 vCPUs (AMD EPYC).", "HSE06-D3(BJ) single point of a molecule in our DFT code, with a search for lower electronic states (2 atoms): 14 s on 8 vCPUs (AMD EPYC).", "rev-vdW-DF2 single point in our DFT code, with a search for lower electronic states, 2 runs (144 to 146 atoms): 96 to 105 s each on 16 vCPUs (AMD EPYC, Intel Xeon).", "RPBE single point in our DFT code, with a search for lower electronic states, 2 runs (144 to 146 atoms): 97 to 157 s each on 16 vCPUs (AMD EPYC).", "HSE06-D3(BJ) single point in our DFT code, with a search for lower electronic states, 2 runs (144 to 146 atoms): 23 to 25 s each on one H200.", "r²SCAN+rVV10 force constants by finite differences in our DFT code, 2 runs (144 to 146 atoms): 483 to 764 s each on 16 vCPUs (AMD EPYC).", "r²SCAN+rVV10 force constants by finite differences in our DFT code (2 atoms): 31 s on 8 vCPUs (AMD EPYC)."]}